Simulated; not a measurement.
{"formula": "Ba2Sc2O5", "space_group": "Ima2", "property": "electronic permittivity and Born charges", "method": {"name": "HSE06 perturbation theory, with the ions held, on the structure from r²SCAN", "program": "dft", "known_error": "In our tests of HSE06 on 19 crystals without moments, the electronic permittivity was typically 2% from the measured one, and at worst 35% too low."}, "notes": ["The indices and the reflectance, at normal incidence, hold well below the gap and above the vibrations, and the polarisability is by Clausius and Mossotti's relation. A single permittivity is a mean over directions, and the single index and the reflectance follow from the mean electronic permittivity. The principal indices are listed lowest first, and the birefringence is their spread.", "Tensors have x along a and y in the plane of a and b, and a Born tensor is that of the atom at its site's listed position, with a row for each direction of the field. An element's sites are numbered in the structure's order.", "The structure's stability wasn't tested in HSE06.", "The remaining notes are on the crystal's structure and ground state.", "The gap in r²SCAN is typically 20 to 30% too narrow, by our tests."], "caution": "The crystal's structure or ground state is in some doubt; see the notes after the results.", "structure": {"cell": {"a": 16.311, "b": 6.064, "c": 5.935}, "sites": [["Ba", "8c", 0.109, 0.0136, 0], ["Sc", "4a", 0, 0, 0.497], ["Sc", "4b", 0.25, 0.5676, 0.0267], ["O", "4b", 0.25, 0.6573, 0.3466], ["O", "8c", 0.0076, 0.7469, 0.2489], ["O", "8c", 0.1372, 0.0493, 0.4856]], "relaxed_in": "r²SCAN", "starting_structure": "a calculated one from the Alexandria database"}, "values": {"electronic_permittivity": 3.73, "refractive_index": 1.93, "principal_refractive_indices": [1.927, 1.931, 1.937], "birefringence": 0.01, "reflectance_below_the_gap": 0.101, "electronic_polarisability_Å3_per_formula_unit": 16.7, "electronic_permittivity_tensor": [[3.75, 0, 0], [0, 3.71, 0], [0, 0, 3.73]], "born_charges_e": [{"site": "Ba", "mean": 2.62, "tensor": [[2.49, -0.03, -0.1], [-0.11, 2.77, 0.06], [-0.12, 0.07, 2.61]]}, {"site": "Sc1", "mean": 3.99, "tensor": [[3.54, 0.2, 0], [-0.07, 4.28, 0], [0, 0, 4.15]]}, {"site": "Sc2", "mean": 3.28, "tensor": [[4.16, 0, 0], [0, 2.57, -0.05], [0, -0.29, 3.09]]}, {"site": "O1", "mean": -2.31, "tensor": [[-2.03, 0, 0], [0, -2.07, -0.59], [0, -0.77, -2.83]]}, {"site": "O2", "mean": -2.64, "tensor": [[-1.96, 0, 0], [0, -3.04, -0.54], [0, -0.54, -2.93]]}, {"site": "O3", "mean": -2.46, "tensor": [[-3.36, 0.53, -0.16], [0.44, -2.12, 0.05], [-0.13, 0.03, -1.89]]}]}, "ground_state": {"method": "r²SCAN", "program": "dft", "energy_above_hull_meV_per_atom": 33, "magnetic_order": "none"}, "notes_on_the_results": {"notes": ["The remaining notes are on the crystal's structure and ground state.", "Another structure of this formula, one from the Materials Project in space group Pbam, lies 15 meV per atom below the crystal."]}, "run_times": {"this_property": ["HSE06 single point (18 atoms, 9 k-points): 10 s on 16 vCPUs (Intel Xeon).", "HSE06 DFPT permittivity and Born charges with their ground state (18 atoms, 9 k-points, further k-points of its own for the field's response): 37 s on 16 vCPUs (AMD EPYC).", "Together these used 13 vCPU-minutes."]}}